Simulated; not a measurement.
{"formula": "La3GaO6", "space_group": "Cmc2_1", "property": "surface energy and band edges", "of": {"face": "(1 1 0)", "termination": "O, with La at 0.30 Å, O at 0.46 Å and Ga at 1.08 Å beneath it as cut"}, "method": {"name": "r²SCAN on a slab, with HSE06 for the band edges that are marked so", "program": "dft", "known_error": "In our tests on ten faces, ionisation energies were on average 0.4 eV off in HSE06 and 0.8 in r²SCAN, and up to 1.1 and 1.7 too low (MgO), and seven faces' affinities 0.3 and 0.4 eV off on average, and up to 0.9 and 1.2; the surface energy is untested."}, "notes": ["The band edges are the crystal's own, and leave out the face's states in the gap.", "The cut breaks 18.6 La–O (2.52 to 2.75 Å) bonds per nm², for the two new faces together.", "The slab is bare and stoichiometric. A learned potential (PET-OMat) chose its cut and starting positions, from which r²SCAN relaxed it, with its middle held. A reconstruction may have been missed.", "The remaining notes are on the crystal's structure and ground state.", "The gap in r²SCAN is typically 20 to 30% too narrow, by our tests."], "caution": "Some of these results are doubtful; see the notes after them.", "values": {"surface_energy_J_per_m2": 0.87, "ionisation_energy_eV": 5.09, "electron_affinity_eV": 0.64, "ionisation_energy_hse06_eV": 5.71, "electron_affinity_hse06_eV": 0.23, "gap_at_face_eV": 3.69, "filled_surface_states_above_valence_top_eV": 0.14, "empty_surface_states_below_conduction_bottom_eV": 0.62, "tensile_surface_stress_averaged_over_directions_N_per_m": 0.1, "outer_atoms_move_out_from_slab_middle_A": {"O": -0.33}}, "structure": {"cell": {"a": 9.404, "b": 11.829, "c": 5.684}, "sites": [["La", "4a", 0, 0.1053, 0], ["La", "8b", 0.1937, 0.3929, 0.0375], ["Ga", "4a", 0, 0.3085, 0.5752], ["O", "4a", 0, 0.286, 0.2537], ["O", "4a", 0, 0.4547, 0.6992], ["O", "8b", 0.1516, 0.2402, 0.7365], ["O", "8b", 0.159, 0.0114, 0.2719]], "relaxed_in": "r²SCAN", "starting_structure": "a calculated one from the Materials Project", "slab": {"atoms": 60, "thickness_A": 22.1, "surface_cell": {"a": 5.68, "b": 7.56, "gamma": 90.0}}}, "ground_state": {"method": "r²SCAN", "program": "dft", "energy_above_hull_meV_per_atom": 0, "magnetic_order": "none"}, "notes_on_the_results": {"notes": ["The lowest of the face's empty states lies only 1.26 eV under the vacuum level, and so may reach well outside the face."]}, "run_times": {"this_property": ["The learned potential PET-OMat, first guess at the structure, which DFT may not use (20 atoms): 6 s on 4 vCPUs (AMD EPYC).", "The learned potential PET-OMat, screening and relaxations of candidate slabs, 4 runs (at most 128 atoms): from 86 s (1 face) to 7.8 min (13 faces) on 16 vCPUs, summing to 14 min.", "r²SCAN relaxation in a fixed cell, 4 runs (cell with vacuum): from 27 s (40 atoms, 9 k-points, 5 steps) to 3.1 min (120 atoms, 4 k-points, 8 steps) on 16 vCPUs (AMD EPYC), summing to 6.0 min.", "r²SCAN single point, 11 runs: from 18 s (40 atoms, 12 k-points, cell with vacuum) to 9.4 min (120 atoms, 30 k-points, cell with vacuum) on 16 vCPUs (AMD EPYC), summing to 31 min.", "r²SCAN single point, 5 runs: from 14 s (20 atoms, 48 k-points) to 44 s (40 atoms, 30 k-points) on 4 vCPUs (AMD EPYC), summing to 2.5 min.", "r²SCAN single point with band energies, 2 runs (cell with vacuum): 81 s (60 atoms, 12 k-points, bands at 22 k-points) and 3.7 min (120 atoms, 6 k-points, bands at 14 k-points) on 16 vCPUs (AMD EPYC).", "r²SCAN single point with band energies, 2 runs (20 atoms, bands at 1 k-point): 7 s (16 k-points) and 16 s (36 k-points) on 4 vCPUs (AMD EPYC).", "HSE06 single point with band energies (20 atoms, 16 k-points, bands at 1 k-point): 31 s on 16 vCPUs (AMD EPYC).", "HSE06 single point (40 atoms, 6 k-points, cell with vacuum): 12 min on 16 vCPUs (AMD EPYC).", "HSE06 single point (80 atoms, 4 k-points, cell with vacuum): 65 min on 32 vCPUs (AMD EPYC).", "Together these used 53 vCPU-hours.", "These runs were for 4 cuts of its faces together."]}}